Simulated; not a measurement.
{"formula": "V4WCr3", "space_group": "Pmmm", "property": "plasma frequency and Fermi velocity", "method": {"name": "r²SCAN", "program": "The DFT code and BoltzTraP2 26.3.1", "known_error": "In our tests on 28 metals, its plasma frequencies missed the measured ones by 13% in the median and were mostly too high, most of all in the magnets Fe and FeSn, at 1.7 and 2.6 times the measured."}, "notes": ["BoltzTraP2 interpolated the bands from 832 irreducible k-points. The sums over the Fermi surface are at 300 K, without spin–orbit coupling. The plasma frequency is Drude's, unscreened. All electrons are taken to have one mean free path λ, which isn't calculated. Correlations that make electrons heavier are left out.", "These are the figures of the magnetic order that is given, and can change much with that order.", "The remaining notes are on the crystal's structure and ground state.", "r²SCAN puts the magnetic metals Cr, Fe and Co too low in energy beside many of their compounds, so one that has been made can seem unstable, most of all where that element is among its competing phases.", "r²SCAN can give a metal moments that are too large, or that the real one lacks, and can choose the wrong order."], "structure": {"cell": {"a": 2.972, "b": 4.202, "c": 8.424}, "sites": [["V", "1a", 0, 0, 0], ["V", "1c", 0, 0, 0.5], ["V", "2r", 0, 0.5, 0.2604], ["W", "1f", 0.5, 0.5, 0], ["Cr", "1h", 0.5, 0.5, 0.5], ["Cr", "2s", 0.5, 0, 0.2565]], "relaxed_in": "r²SCAN", "starting_structure": "a calculated one from the Alexandria database"}, "values": {"plasma_frequency_eV": 5.56, "rms_fermi_velocity_1e5_m_per_s": 4.2, "resistivity_times_mean_free_path_1e-16_ohm_m2": 7.41, "lowest_plasma_frequency_eV": 4.64, "highest_plasma_frequency_eV": 6.52, "resistivity_times_mean_free_path_along_best_axis_1e-16_ohm_m2": 5.32, "resistivity_times_mean_free_path_along_worst_axis_1e-16_ohm_m2": 10.9, "spin_polarisation_of_current_percent": -11}, "ground_state": {"method": "r²SCAN", "program": "dft", "energy_above_hull_meV_per_atom": 56, "magnetic_order": "ferrimagnetic"}, "notes_on_the_results": {"notes": ["The plasma frequency is 6.52 eV along a, 5.36 along b and 4.64 along c, with a root mean square of 5.56.", "The resistivity times λ is 5.32 × 10⁻¹⁶ Ω m² along a, 8.03 along b and 10.9 along c, with a harmonic mean of 7.41.", "The mean plasma frequency is 3.71 eV for the majority spin and 4.14 eV for the minority spin, which add in squares. In these sums the two spins have 0.29 and 0.59 states per eV and atom, with root-mean-square velocities of 4.91 and 3.81 × 10⁵ m/s. With one relaxation time, the current's spin polarisation is 11%, in favour of the minority spin."]}, "run_times": {"this_property": ["r²SCAN single point with band energies, 6 runs (8 atoms, 840 k-points, spin-polarised): from 18 s (bands at 138 k-points) to 26 s (bands at 320 k-points) on 16 vCPUs (AMD EPYC), summing to 2.2 min.", "BoltzTraP2, band interpolation and Boltzmann transport, 3 runs (8 atoms, 19 bands): from 9 s (138 irreducible k-points) to 12 s (832 irreducible k-points) on 4 vCPUs (AMD EPYC), summing to 31 s.", "Together these used 38 vCPU-minutes."]}}